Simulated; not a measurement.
{"formula": "V3Te4Se2", "space_group": "P3m1", "property": "magnetic ground state among collinear orders", "method": {"name": "r²SCAN+rVV10", "program": "dft", "known_error": "On metals of V to Ni other than oxides and halides in our tests, it told rightly whether a magnet has a net moment or is an antiferromagnet in 82 of 96, made strong magnets' net moments 14% too large on average, and gave moments to 13 of 22 that have no magnetic order. Its competing phases and elements may have used any of our builds. Put on one zero, their energies agreed within 0.13 meV per atom in nine of ten, but about one magnetic run in fifty ended in another state."}, "notes": ["The moments are spins alone, and a site's is that within a sphere whose radius is about 0.4 of its atom's shortest bond.", "A label such as V1 counts that element's sites, in the structure's order.", "The values with spin–orbit coupling rest on a further run, with no atom moved and the spins started along c. All the others leave it out.", "Plain r²SCAN's moments in the antiferromagnetic metals that we tested were about right where the measured ones are large, but 1 to 2 μB too high where those are about 2 μB or less. Plain r²SCAN also gives moments, small or large, to many metals that have no magnetic order.", "Without a U, r²SCAN+rVV10 can turn an insulating sulfide or selenide with moments into a metal, as r²SCAN did GaV₄S₈ in our tests, though most such metals had no gap in HSE06 either."], "caution": "Some of these results are doubtful; see the notes after them.", "structure": {"cell": {"a": 3.514, "c": 20.882}, "sites": [["V", "1a", 0, 0, 0], ["V", "1a", 0, 0, 0.3458], ["V", "1b", "1/3", "2/3", 0.6627], ["Te", "1a", 0, 0, 0.5783], ["Te", "1a", 0, 0, 0.747], ["Te", "1b", "1/3", "2/3", 0.0844], ["Te", "1b", "1/3", "2/3", 0.9157], ["Se", "1b", "1/3", "2/3", 0.2722], ["Se", "1b", "1/3", "2/3", 0.4195]], "relaxed_in": "r²SCAN+rVV10", "starting_structure": "a calculated one from the Alexandria database"}, "values": {"magnetic_order": "antiferromagnetic", "kind_of_order_is_decided_in_this_method": false, "net_moment_μB_per_formula_unit": 0.0, "site_moments_μB": {"V1": [1.17, -1.17], "V2": [1.23, -1.23], "V3": [1.19, -1.19], "Te1": [0.1, -0.1], "Te2": [0.1, -0.1], "Te3": [0.1, -0.1], "Te4": [0.1, -0.1], "Se1": [0.13, -0.13], "Se2": [0.13, -0.13]}, "with_spin_orbit": {"sizes_of_spin_moments_μB": {"V": 1.21}}, "without_it_on_the_same_k_points": {"sizes_of_spin_moments_μB": {"V": 1.21}}, "list_of_orders": [{"order": "the ground state's order (spins opposed in all of the V2–V3 pairs at 6.87 Å, all of the V1–V2 pairs at 7.22 Å and all of the V1–V3 pairs at 7.34 Å)", "energy_meV_per_magnetic_atom": -2.4}, {"order": "spins opposed in none of the V2–V3 pairs at 6.87 Å, all of the V1–V2 pairs at 7.22 Å and all of the V1–V3 pairs at 7.34 Å", "energy_meV_per_magnetic_atom": -2.0}, {"order": "spins opposed in all of the V2–V3 pairs at 6.87 Å, none of the V1–V2 pairs at 7.22 Å and all of the V1–V3 pairs at 7.34 Å", "energy_meV_per_magnetic_atom": -1.7}, {"order": "parallel spins", "energy_meV_per_magnetic_atom": 0}]}, "ground_state": {"method": "r²SCAN+rVV10", "program": "dft", "energy_above_hull_meV_per_atom": 163}, "notes_on_the_results": {"notes": ["By their coarse meshes of k-points, the list's energies can be several meV off.", "The magnetic order is undecided, since the lowest states are too close to rank with confidence. One of them has a net moment of 1.0 μB per formula unit, and the values are for another. Spins are parallel out to 6.09 Å, and opposed in all of the V2–V3 pairs at 6.92 Å and in none of the V1–V1 pairs at 7.03 Å. The spins form alternating (001) layers, 6.6 to 7.2 Å apart.", "This is the lowest state found from 23 collinear starts. The list's distances and energies, per V, are from rougher runs with fewer k-points, on the structure relaxed from parallel spins. With the two compared states relaxed and with the full k-points, this state lies 3.0 meV per V below parallel spins. The list leaves out further states, from −1.2 up."]}}